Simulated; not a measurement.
{"formula": "Y2Ru5AlSi2", "space_group": "P4/mbm", "property": "optical response and colour of a metal", "method": {"name": "r²SCAN", "program": "dft", "known_error": "In our tests on 21 metals, its reflectance near 633 nm missed the measured one by 4 percentage points in the median, but by 19 to 28 in copper, TiN and AuAl₂, and in an earlier test by 38 in VN."}, "notes": ["The spectrum is that of independent particles, without local fields or spin–orbit coupling. The free electrons' damping isn't calculated, but taken as 0.1 eV. The transitions between bands are smeared by 0.1 eV, and their lifetimes, which would smooth peaks and dips, are left out.", "A reflectance is a flat surface's at normal incidence, and the colour is that of its mirror reflection in daylight. They and ε are means over polarisations. The film is free-standing and has that mean ε, and the sunlight is AM1.5G. The sphere is far smaller than the wavelength, and a value for a range is a mean over photon energy. The dip is the lowest clear local minimum from 390 to 750 nm, and its place is only rough.", "The lowest plasmon is taken as the first energy at which ε₁ rises through zero with an ε₂ under 2, or under 5 if that zero is sharp. The strongest peak of energy loss can lie far higher. Over 8 eV ε₁ often grazes zero, so the plasmon can be many eV wide, and another zero could have counted. Its energy hasn't been tested against measurement."], "values": {"unscreened_plasma_energy_of_free_electrons_eV": 3.36, "least_unscreened_plasma_energy_over_polarisations_eV": 2.48, "polarisation_of_plasmon_and_onset": "along c", "lowest_plasmon_eV": 19.4, "interband_onset_eV": null, "reflectance_percent": {"450 nm": 46, "550 nm": 43, "633 nm": 42, "650 nm": 42}, "permittivity_at_633_nm": {"ε1": 7.4, "ε2": 13}, "dip_in_reflectance": {"wavelength_nm": 610, "reflectance_percent": 41}, "interband_ε2": {"0.5 eV": 53, "0.75 eV": 22, "1 eV": 19, "1.25 eV": 14, "1.5 eV": 14, "2 eV": 13, "3 eV": 16, "5 eV": 11}, "colour_CIELAB": {"L*": 71, "a*": 0, "b*": -4, "C*": 4}, "sunlight_absorbed_by_an_opaque_piece_percent": 51, "daylight_through_a_10_nm_film_percent": 30, "width_of_hyperbolic_range_eV": 0.0, "absorption_of_a_small_sphere_in_water_um2_per_um3": {"400 to 700 nm": 12, "700 to 1350 nm": 7.8}, "mean_interband_ε2_from_800_to_2500_nm": 21}, "structure": {"cell": {"a": 9.921, "c": 3.202}, "sites": [["Y", "4g", 0.1731, 0.6731, 0], ["Ru", "2c", 0, 0.5, 0.5], ["Ru", "8j", 0.0674, 0.2071, 0.5], ["Al", "2a", 0, 0, 0], ["Si", "4g", 0.3723, 0.8723, 0]], "relaxed_in": "r²SCAN", "starting_structure": "a calculated one from the Alexandria database"}, "ground_state": {"method": "r²SCAN", "program": "dft", "energy_above_hull_meV_per_atom": 29, "magnetic_order": "none"}, "notes_on_the_results": {"notes": ["The free electrons' plasma energy is 3.36 eV (2.5 across c and 4.6 along c). The plasmon is given for light polarised along c, where the crystal conducts best. That polarisation's ε₁ first rises through zero at 1.22 eV, but with an ε₂ of 12 that is too damped to count as a plasmon. The lowest zero that is sharp, or has little loss, is the plasmon at 19.40 eV.", "Up to 8 eV, the mean ε₂ of the transitions between bands has a local peak of 17 at 2.7 eV. For light polarised along c, the ε₂ of the transitions between bands is already over 1 at 0.3 eV, the lowest energy that is looked at, so no onset is given. A clear window, in which it stays under 1 just above the plasmon, is looked for only where the plasmon lies under 5 eV.", "The absorption of a small sphere of it in water has no strong, clear peak between 0.5 and 5 eV, but rises to 40 μm² per μm³ by 5 eV. The sphere's plasmon needs ε₁ near −3.5 and a small ε₂.", "From 5.18 eV to 5.87 eV, ε₁ is negative for one polarisation and positive for another, and that is the widest of several such stretches. But to count as hyperbolic it has to be larger in size than ε₂ in both, and no such range is 0.05 eV wide. Within that stretch it comes nearest at 5.32 eV, where ε is −1.4 + 10i across c and 1.2 + 8.8i along c."]}, "run_times": {"this_property": ["r²SCAN single point with independent-particle optics (20 atoms, 180 k-points, 90-point k-mesh for the optics, 281 bands, k·p interpolation between the k-points): 3.3 min on 4 vCPUs (Intel Xeon)."]}}